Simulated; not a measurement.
{"material": "amorphous SiO₂/largely crystalline HfO₂ with an oxide layer of 75% Sr and 25% Eu", "family": "dipole layers between amorphous silica and largely crystalline hafnia", "design": {"dopant": "Eu", "codopant": "Sr", "share": 75}, "added_cations_1e14_per_cm2": {"Eu": 1.81, "Sr": 5.44}, "method": "Learned potentials made this structure. NEP89 quenched the two films, and PET-MAD relaxed them, and then, with every mass set to 25 u, melted the middle of the stack at 5000 K, held it at 3200 K for 4.5 ps, cooled it to 1400 K in 9 ps and then to 100 K, and relaxed it. r²SCAN in VASP at 420 eV (PAW, Γ point, dipole correction) then relaxed it for up to 12 steps, towards 0.12 eV/Å. Atoms tagged 0 stayed where the potentials put them, and those tagged 2 moved as one body. A threshold shift is the vacuum step of a blank, which is the same stack with a layer of HfO₂, less this stack's. The learned potential is poor for open 4f shells, so it melted Y in place of Eu, and only the DFT relaxation tells the two apart. There Eu is trivalent, with its 4f electrons held in the core, so their levels are left out of the gap. Our DFT code has no PAW file of Eu, Gd or Yb with 4f in the core, so VASP calculated these cells. The undoped ones are our DFT code's.", "check_against_measurements": "This method missed its check: for six elements, differences between mean shifts were 0.32 V off, where 0.25 was allowed and predicting no change gives 0.44. That supports a large change's direction, and not its size. The other quantities are unchecked. No measured shift was compared for Eu. Measured with Sr alone, in other stacks: the most negative of five caps of unknown dose (Kirsch et al., Applied Physics Letters, 2008), whose shifts were 0.25 to 0.6 V in size (Sivasubramani et al., VLSI Symposium 2007).", "limits": "There is no silicon channel, gate metal or fixed charge, and the layer was put at the interface by hand. The potentials have no explicit long-range electrostatics. PET-MAD's energies favour large dipoles more than r²SCAN's do, so it probably exaggerates differences between layers. The slab's free faces can set its gap. The melt's height is fixed by an assumed volume for each oxide, which the added thickness mostly repeats.", "note": "This is one small glass. Its step scatters from glass to glass by 0.6 to 1.2 V, depending on the layer, so only the mean of many is a prediction. A state's shares are of its weight inside VASP's PAW spheres, and another division would give other shares.", "zero_of_the_shifts": "The blank only adds HfO₂ to HfO₂, which should shift nothing, yet its vacuum step lies 0.26 ± 0.05 V from that of the stack with no layer, for an unknown cause. So the zero of these shifts is unsure by about that much, and those from the blank were mostly more negative than the measured ones.", "threshold_shift_of_all_cells_V": {"mean": -1.008, "standard_error": 0.083, "cells": 128, "mean_from_the_stack_with_no_layer": -0.743}, "r2SCAN": {"vacuum_step_hafnia_less_silica_eV": -0.033, "slab_gap_eV": 3.709, "highest_filled_state_shares": {"O": 0.92, "Si": 0.0, "Hf": 0.05, "Eu": 0.03, "Sr": 0.0}, "lowest_empty_state_shares": {"O": 0.56, "Si": 0.38, "Hf": 0.01, "Eu": 0.01, "Sr": 0.04}, "threshold_shift_V": -1.537, "largest_force_left_eV_per_angstrom": 0.09, "dopants": {"Eu": {"effective_coordination_number": 5.16, "oxygen_bond_angstrom": 2.296, "share_of_its_oxygens_on_Si": 0.17, "share_of_its_oxygens_on_Hf": 0.83}, "Sr": {"effective_coordination_number": 5.71, "oxygen_bond_angstrom": 2.594, "share_of_its_oxygens_on_Si": 0.69, "share_of_its_oxygens_on_Hf": 0.46}}, "Si_O_Si_bridges": 42, "oxygens_on_one_Si": 12, "O_O_bonds": 0}, "structure_from_the_learned_potentials": {"cell_angstrom": [10.5, 10.5, 29.0], "elements": "O Si Si O O Si Si O O Si O O O O O O Si Si O O O O O Si O O O O O Si O O Si Si Si O O O O O Si O Si O O Si O Si O O O O O O Si Si Si O Si O Si O O O O O Si Si Si O O O O O O O Hf O O Hf Hf O Hf O Hf O O Hf O O O Hf O O Hf O Hf O O Hf O O O O Hf O O O Hf Hf O O O Hf O Hf O Hf O O O Hf O Hf O Hf O O O Hf O O Hf O O Hf O Hf O O O Hf O O O O Eu Sr O O Sr Sr O Sr Sr Sr O O O O Eu", "tags": "01110110100100100000110011110000010110001101001101000110001101001101100012212112121121211212222111121122221221122221211121122112121112212211212211111111111111111", "positions_angstrom": [[3.617, 1.126, 7.318], [9.796, 9.978, 9.929], [8.512, 4.081, 11.685], [9.075, 3.437, 10.272], [2.63, 7.328, 5.491], [6.235, 6.062, 12.118], [3.115, 1.833, 11.401], [6.095, 4.151, 5.728], [7.706, 5.543, 11.547], [1.507, 3.139, 6.114], [9.418, 0.23, 5.945], [3.571, 8.9, 10.208], [2.141, 4.634, 5.875], [0.182, 6.115, 5.937], [6.786, 2.585, 9.703], [10.441, 2.784, 5.782], [6.279, 2.517, 5.919], [1.749, 6.162, 6.267], [7.219, 9.412, 6.797], [8.988, 1.961, 7.868], [2.086, 2.702, 12.25], [9.64, 4.051, 12.823], [2.459, 2.173, 5.217], [8.832, 9.543, 6.898], [5.29, 4.737, 12.28], [2.963, 0.263, 11.924], [0.833, 10.222, 10.574], [0.278, 9.614, 14.052], [9.32, 8.074, 6.502], [2.61, 7.685, 8.587], [4.846, 8.746, 6.258], [6.202, 2.205, 7.517], [6.778, 5.261, 6.719], [6.871, 0.372, 16.533], [9.443, 6.507, 6.873], [10.462, 6.144, 11.13], [7.324, 3.071, 12.259], [1.699, 2.822, 7.709], [9.465, 6.393, 8.505], [7.808, 2.2, 5.467], [2.243, 9.448, 11.166], [5.521, 7.12, 11.09], [3.26, 8.761, 6.034], [1.352, 7.882, 9.71], [5.09, 1.649, 5.202], [9.194, 1.832, 6.243], [2.82, 1.702, 9.814], [1.603, 8.676, 14.079], [9.324, 9.931, 8.396], [9.435, 8.449, 10.439], [3.969, 6.852, 8.9], [2.619, 8.9, 7.512], [6.53, 4.688, 8.218], [2.021, 8.462, 12.437], [5.702, 3.145, 12.551], [3.077, 2.262, 8.345], [6.088, 8.315, 7.164], [6.265, 6.781, 6.674], [10.302, 7.088, 9.868], [5.576, 2.591, 14.015], [3.602, 1.123, 5.687], [4.674, 2.286, 11.585], [8.343, 5.433, 6.374], [1.749, 6.509, 7.875], [7.913, 0.643, 15.327], [5.543, 9.904, 16.15], [5.746, 3.326, 8.596], [8.406, 2.193, 9.433], [4.851, 7.838, 9.843], [5.972, 8.356, 8.797], [3.092, 10.142, 5.184], [4.138, 3.494, 8.445], [1.967, 4.785, 15.28], [0.189, 7.918, 21.792], [0.238, 9.669, 23.747], [1.079, 6.165, 20.058], [1.604, 9.668, 22.272], [5.622, 4.491, 15.996], [5.477, 4.189, 18.81], [6.853, 2.661, 22.291], [0.53, 8.148, 19.146], [5.441, 0.916, 21.802], [7.448, 4.307, 19.5], [3.196, 2.382, 16.065], [9.444, 4.412, 23.383], [2.556, 7.737, 18.286], [8.296, 9.665, 23.812], [0.579, 4.294, 19.398], [3.901, 7.052, 16.157], [7.964, 4.411, 22.004], [3.869, 2.121, 18.929], [6.852, 6.162, 22.29], [3.039, 9.666, 23.806], [8.298, 6.165, 23.812], [1.603, 2.667, 22.269], [7.311, 9.654, 20.24], [3.904, 8.948, 16.943], [6.513, 6.862, 13.465], [7.777, 10.408, 17.801], [6.856, 9.663, 22.286], [10.386, 10.026, 18.965], [2.176, 9.501, 20.165], [5.482, 2.661, 23.763], [5.437, 4.41, 21.804], [1.602, 6.168, 22.272], [2.719, 7.918, 21.988], [9.146, 7.374, 19.016], [7.967, 7.913, 21.999], [9.443, 7.914, 23.382], [3.704, 7.957, 19.994], [0.337, 7.58, 17.1], [5.438, 7.906, 21.804], [8.297, 2.661, 23.816], [9.445, 0.914, 23.381], [5.483, 6.159, 23.763], [4.72, 3.161, 17.15], [0.187, 4.416, 21.791], [3.783, 4.141, 19.863], [6.163, 1.834, 16.85], [9.352, 3.458, 19.593], [0.24, 2.667, 23.748], [1.394, 3.175, 16.377], [7.055, 2.495, 20.207], [4.186, 4.415, 23.384], [5.482, 9.663, 23.753], [1.974, 6.335, 16.513], [3.843, 6.084, 20.242], [2.721, 0.915, 21.986], [0.335, 4.95, 17.396], [4.186, 7.914, 23.384], [6.947, 6.226, 20.138], [5.107, 8.517, 18.682], [2.228, 1.002, 19.105], [2.717, 4.42, 21.988], [0.239, 6.165, 23.749], [7.199, 8.0, 19.151], [0.192, 0.921, 21.79], [4.187, 0.914, 23.383], [0.895, 2.093, 18.044], [1.886, 2.95, 20.224], [7.97, 0.913, 21.996], [9.076, 6.292, 17.087], [3.04, 2.666, 23.799], [3.04, 6.168, 23.804], [8.042, 4.685, 17.651], [2.744, 10.408, 17.561], [6.085, 6.474, 15.621], [4.093, 0.83, 14.471], [2.802, 9.291, 15.01], [8.511, 6.04, 15.233], [7.736, 3.221, 15.287], [10.459, 1.505, 12.959], [0.147, 2.217, 15.238], [1.457, 5.016, 12.874], [10.117, 10.484, 16.418], [9.159, 7.151, 13.203], [1.269, 7.148, 14.565], [8.958, 0.856, 10.36], [2.814, 4.502, 18.072], [7.279, 7.423, 17.207], [8.578, 0.862, 19.719]]}, "structure_after_r2SCAN": {"cell_angstrom": [10.5, 10.5, 29.0], "elements": "O Si Si O O Si Si O O Si O O O O O O Si Si O O O O O Si O O O O O Si O O Si Si Si O O O O O Si O Si O O Si O Si O O O O O O Si Si Si O Si O Si O O O O O Si Si Si O O O O O O O Hf O O Hf Hf O Hf O Hf O O Hf O O O Hf O O Hf O Hf O O Hf O O O O Hf O O O Hf Hf O O O Hf O Hf O Hf O O O Hf O Hf O Hf O O O Hf O O Hf O O Hf O Hf O O O Hf O O O O Eu Sr O O Sr Sr O Sr Sr Sr O O O O Eu", "tags": "01110110100100100000110011110000010110001101001101000110001101001101100012212112121121211212222111121122221221122221211121122112121112212211212211111111111111111", "positions_angstrom": [[3.617, 1.126, 7.318], [9.766, 9.974, 9.93], [8.474, 4.082, 11.629], [9.054, 3.446, 10.214], [2.63, 7.328, 5.491], [6.197, 6.043, 12.053], [3.07, 1.789, 11.331], [6.095, 4.151, 5.728], [7.665, 5.538, 11.469], [1.507, 3.139, 6.114], [9.418, 0.23, 5.945], [3.531, 8.891, 10.127], [2.141, 4.634, 5.875], [0.182, 6.115, 5.937], [6.772, 2.567, 9.687], [10.441, 2.784, 5.782], [6.279, 2.517, 5.919], [1.749, 6.162, 6.267], [7.219, 9.412, 6.797], [8.988, 1.961, 7.868], [2.018, 2.62, 12.179], [9.618, 4.032, 12.731], [2.459, 2.173, 5.217], [8.832, 9.543, 6.898], [5.241, 4.722, 12.172], [2.972, 0.211, 11.847], [0.797, 10.234, 10.545], [0.093, 9.455, 13.879], [9.32, 8.074, 6.502], [2.61, 7.685, 8.587], [4.846, 8.746, 6.258], [6.202, 2.205, 7.517], [6.778, 5.261, 6.719], [6.548, 0.13, 16.298], [9.443, 6.507, 6.873], [10.429, 6.139, 11.101], [7.267, 3.084, 12.188], [1.699, 2.822, 7.709], [9.465, 6.393, 8.505], [7.808, 2.2, 5.467], [2.194, 9.419, 11.095], [5.488, 7.126, 11.06], [3.26, 8.761, 6.034], [1.326, 7.905, 9.681], [5.09, 1.649, 5.202], [9.194, 1.832, 6.243], [2.737, 1.636, 9.754], [1.44, 8.544, 13.932], [9.324, 9.931, 8.396], [9.399, 8.45, 10.42], [3.969, 6.852, 8.9], [2.619, 8.9, 7.512], [6.53, 4.688, 8.218], [1.966, 8.402, 12.326], [5.623, 3.112, 12.396], [3.077, 2.262, 8.345], [6.088, 8.315, 7.164], [6.265, 6.781, 6.674], [10.275, 7.101, 9.866], [5.406, 2.468, 13.802], [3.602, 1.123, 5.687], [4.611, 2.336, 11.346], [8.343, 5.433, 6.374], [1.749, 6.509, 7.875], [7.524, 0.387, 15.039], [5.309, 9.533, 16.008], [5.746, 3.326, 8.596], [8.389, 2.187, 9.42], [4.838, 7.853, 9.826], [5.972, 8.356, 8.797], [3.092, 10.142, 5.184], [4.138, 3.494, 8.445], [1.577, 4.578, 15.109], [-0.264, 7.603, 21.525], [-0.215, 9.354, 23.48], [0.697, 5.844, 19.821], [1.151, 9.352, 22.005], [5.242, 4.246, 15.829], [5.08, 3.892, 18.604], [6.399, 2.346, 22.024], [0.191, 7.861, 18.918], [4.988, 0.601, 21.535], [7.021, 3.984, 19.279], [2.827, 2.154, 15.787], [8.991, 4.097, 23.116], [2.201, 7.455, 18.07], [7.843, 9.35, 23.545], [0.148, 3.978, 19.204], [3.545, 6.813, 15.953], [7.511, 4.096, 21.737], [3.459, 1.866, 18.709], [6.399, 5.847, 22.023], [2.586, 9.351, 23.54], [7.845, 5.85, 23.545], [1.15, 2.352, 22.003], [6.915, 9.357, 19.978], [3.618, 8.686, 16.77], [6.436, 6.837, 13.402], [7.536, 10.341, 17.542], [6.403, 9.348, 22.019], [10.127, 9.746, 18.697], [1.804, 9.189, 19.941], [5.029, 2.346, 23.496], [4.984, 4.095, 21.537], [1.149, 5.853, 22.005], [2.265, 7.603, 21.721], [8.82, 7.086, 18.863], [7.514, 7.598, 21.732], [8.989, 7.599, 23.115], [3.337, 7.638, 19.784], [-0.014, 7.259, 16.891], [4.985, 7.592, 21.537], [7.844, 2.346, 23.549], [8.992, 0.599, 23.114], [5.03, 5.844, 23.496], [4.315, 2.918, 16.932], [-0.266, 4.101, 21.524], [3.384, 3.835, 19.638], [5.682, 1.525, 16.529], [8.933, 3.11, 19.343], [-0.213, 2.352, 23.481], [1.046, 2.952, 16.191], [6.62, 2.19, 19.969], [3.732, 4.1, 23.118], [5.029, 9.348, 23.486], [1.668, 6.091, 16.355], [3.426, 5.772, 20.0], [2.268, 0.6, 21.719], [-0.046, 4.631, 17.24], [3.733, 7.599, 23.118], [6.545, 5.887, 19.913], [4.774, 8.139, 18.491], [1.841, 0.693, 18.895], [2.264, 4.104, 21.721], [-0.215, 5.85, 23.482], [6.859, 7.66, 19.007], [-0.261, 0.606, 21.523], [3.734, 0.599, 23.116], [0.546, 1.776, 17.784], [1.452, 2.631, 19.975], [7.516, 0.598, 21.729], [8.758, 5.986, 16.951], [2.587, 2.351, 23.532], [2.587, 5.853, 23.537], [7.65, 4.403, 17.458], [2.492, 10.135, 17.406], [5.778, 6.265, 15.486], [4.042, 0.622, 14.367], [2.625, 9.143, 14.868], [8.266, 5.723, 15.102], [7.487, 3.006, 15.177], [10.356, 1.472, 12.813], [-0.277, 2.052, 15.086], [1.435, 4.961, 12.726], [9.78, 10.317, 16.21], [9.102, 7.018, 13.256], [1.081, 7.01, 14.373], [8.917, 0.85, 10.351], [2.47, 4.215, 17.789], [7.026, 7.187, 17.059], [8.29, 0.622, 19.519]]}, "run_times": ["melt and quench of 2 cells with the learned potential PET-MAD, 64 runs (161 atoms): 1,931 to 5,747 s each on 4 vCPUs (AMD EPYC, Intel Xeon).", "r²SCAN relaxation in VASP, 128 runs (161 atoms): 1,063 to 5,224 s each on 16 vCPUs (AMD EPYC, Intel Xeon).", "HSE06 single point in VASP, 4 runs (161 atoms): 1,303 to 2,457 s each on 16 vCPUs (AMD EPYC, Intel Xeon)."]}